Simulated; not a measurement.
{"material": "rutile TiO₂ with 2 Al for Ti and 1 O vacancy in 8 formula units, in the lowest arrangement found, as a (101) film clamped to the lattice of RuO₂", "wanted": "its permittivity, soft modes and gap, as a capacitor's dielectric", "series": ["rutile TiO₂ with n times 2 Al for Ti and 1 O vacancy, in the lowest arrangement found, as a (101) film clamped to the lattice of RuO₂: the share changes", "rutile TiO₂ with 2 Al for Ti and 1 O vacancy in 8 formula units, in the lowest arrangement found, as a (hkl) film clamped to the lattice of RuO₂: the film's plane changes", "rutile TiO₂ with 2 Al for Ti and 1 O vacancy in 8 formula units, in the lowest arrangement found, as a (101) film strained towards the lattice of RuO₂: the share of the misfit changes", "rutile TiO₂ with 2 Al for Ti and 1 O vacancy in 8 formula units, in the lowest arrangement found, as a (101) film clamped to the lattice of an electrode: the electrode changes", "rutile TiO₂ with 2 M for Ti and 1 O vacancy in 8 formula units, in the lowest arrangement found, as a (101) film clamped to the lattice of RuO₂: M changes"], "method": "Plane-wave PAW DFT in VASP 6.6.1 (a patched build, r10), at 0 K and without spin, in a neutral periodic cell, Ti₆Al₂O₁₅. It has a cutoff of 600 eV, mostly the GW potentials, a correction for Pulay stress, and 16 k-points, moved a quarter of a step off Γ. The learned potential PET-MAD relaxed all 16 distinct arrangements of the added and missing atoms, and the film keeps the stress-free cell's. It then searched for distortions from 33 shaken starts, and PBEsol relaxed its lowest 2 minima and went on from the lowest. The arrangements had two searches, of which the second and longer favoured symmetric ones, and replaced the first only if PBEsol put it 3 meV per formula unit lower. As the cell repeats, its added Al atoms form endless sheets of sites under 4.7 Å apart. Each functional relaxed the atoms and the lattice itself, and went on downhill wherever a vibration at Γ was unstable, alone or with a strain, whose stiffness was taken from the learned potential. So only distortions with this cell's period were tried. The film is a bulk cell with no surfaces, which can stretch and shear out of its plane. Its strain is counted from the stress-free cell's lattice in the same functional, with the shear that its dopants' order gives it, and is positive in tension. The electrode gives only its lattice, which is relaxed in that functional without spin. The misfit is between the two crystals' lattices, each averaged to its ideal phase's symmetry. Force constants are by central differences: along all 66 directions in PBEsol, and along the soft and polar ones (9 in r²SCAN+rVV10 and 10 in the LDA) in the others, with PBEsol's between the rest. Optical permittivities and Born charges are by perturbation theory, which VASP doesn't have for meta-GGAs. So each permittivity that is labelled r²SCAN+rVV10 has that functional's structure and forces, but PBEsol's optical part and Born charges on that structure. For fields of 1 MV/cm, the atoms are relaxed at fixed strain under the field's forces on their zero-field Born charges, with the symmetry that the field leaves. Gaps are on a finer mesh through Γ. A hybrid's is for the r²SCAN+rVV10 structure, as PBEsol's gap there plus the hybrid's change from it on a coarse mesh. The dielectric-dependent hybrid is PBE0 with its share of exact exchange set to 1 over PBEsol's mean optical permittivity there.", "definitions": "Permittivities are relative and at fixed strain, for one domain with classical ions at 0 K, and have no part from moving walls, hopping defects or carriers. a, b and c are the conventional axes of the ideal rutile structure, as this cell deforms them. Where it shears them, values along a, b and c are along the three perpendicular directions that lie nearest to them. A mean is a third of the trace. A numerical range is for every force constant being 0.1 eV/Å² stiffer or softer, and a permittivity is given as over a value where a direction that carries a dipole is too flat to resolve. The permittivity between two fields is the change in electric displacement over the change in field, each applied to the relaxed cell. An axis's soft mode is the lowest transverse vibration that gives at least a tenth of the ions' permittivity along it, or else the one that gives most. Where several give about a tenth, a slight change in the forces can change which that is. Even with no strain, a film's plane can split equal vibrations, and so their share. A negative frequency is an imaginary one. A polar distortion is one that allows a polarisation which the ions on their ideal sites wouldn't, and may be only a dopant's off-centring. Shifts are from the nearest ideal sites, less the anions' mean shift. Their polarisation has no part from the electrons, and includes that of the atoms that move around a dopant or vacancy, which isn't ferroelectricity. Space groups hold within 0.012 Å, and coordinations are Hoppe's effective ones. A cell's framework is the bonds of the cations on Ti's sites, up to 1.3 times each one's mean length. The cell counts as its phase while it keeps most of the ideal framework's bonds, gains few others, and keeps roughly its shape, so it may be tilted, distorted, or rebuilt around a dopant.", "known_errors": ["Against measurements, where the first method is judged by marks that were set beforehand. In these checks alone, a cell with any polar distortion counts as having a 1/ε of 0, since none of the measured crystals is ferroelectric.", "1/ε of rutile, anatase, SnO₂ and GeO₂ at room temperature, in r²SCAN+rVV10, PBEsol and the LDA: 7 values are off by a mean 27%, 31% and 21%, or with signs −23%, −31% and −19% (mark 20%). That misses.", "1/ε of rutile, titanates and BaZrO₃ under 50 K, in r²SCAN+rVV10, PBEsol and the LDA: 6 values are off by a mean 32%, 49% and 31%, or with signs −27%, −49% and −2.7% (mark 20%). That misses.", "1/ε between undoped oxides or their axes, in r²SCAN+rVV10, PBEsol and the LDA: 20 changes are off by 23%, 24% and 26% of their mean size (mark 50%); the sign is right in 20, 20 and 20 of 20 (mark 80%). That passes. Scored again afterwards, with each polar cell's own permittivity: 20 changes are off by 24%, 26% and 26% of their mean size; the sign is right in 20, 19 and 20 of 20.", "1/ε with doping or alloying, in rutile, perovskites and MgO, where Al in rutile has only a sign, in r²SCAN+rVV10, PBEsol and the LDA: 7 changes are off by 132%, 122% and 136% of their mean size (mark 50%); the sign is right in 8, 5 and 7 of 10 (mark 80%). That misses. Scored again afterwards, with each polar cell's own permittivity: 7 changes are off by 62%, 72% and 63% of their mean size; the sign is right in 8, 6 and 7 of 10.", "Anatase's soft mode under strain, with no measurement on strained rutile, in r²SCAN+rVV10, PBEsol and the LDA: 3 changes are off by 113%, 121% and 62% of their mean size (mark 50%); the sign is right in 3, 3 and 3 of 3 (mark 100%). That misses.", "SrTiO₃'s permittivity between ±1 MV/cm at room temperature, from a fit that is probably extrapolated, and which of two directions in rutile a field lowers more, in r²SCAN+rVV10, PBEsol and the LDA: 1 value is off by 39%, 54% and 17%, or with signs 39%, 54% and 17% (mark 30%); the sign is right in 1, 1 and 1 of 1 (mark 100%). That misses.", "Undoped oxides' soft modes at room temperature, in r²SCAN+rVV10, PBEsol and the LDA: 11 values are off by a mean 17%, 27% and 15%, or with signs −14%, −27% and −9% (mark 15%). That misses.", "Lattice constants from rutile to RuO₂, IrO₂ and SnO₂, in r²SCAN+rVV10, PBEsol and the LDA: 6 changes are off by 10%, 17% and 16% of their mean size (mark 20%); the sign is right in 6, 6 and 6 of 6 (mark 100%). That passes.", "Undoped oxides' lattice constants at room temperature, in r²SCAN+rVV10, PBEsol and the LDA: 12 values are off by a mean 0.2%, 0.3% and 1.2%, or with signs −0.2%, −0.3% and −1.2% (mark 0.5%). That passes.", "Undoped oxides' optical permittivity, which for the first method is PBEsol's on its structure, in r²SCAN+rVV10, PBEsol and the LDA: 7 values are off by a mean 15%, 16% and 15%, or with signs 15%, 16% and 15% (mark 10%). That misses.", "Undoped oxides' gaps, mostly optical ones, in HSE06, the dielectric-dependent hybrid, r²SCAN+rVV10, PBEsol and the LDA: 18 values are off by a mean 8%, 6%, 29%, 42% and 40%, or with signs −2.6%, 3.0%, −29%, −42% and −40% (mark 10%); 11 changes are off by 38%, 20%, 38%, 48% and 43% of their mean size (mark 50%); the sign is right in 10, 11, 10, 9 and 10 of 11 (mark 80%). That passes.", "Undoped rutile TiO₂ is much too soft here. Its permittivity in r²SCAN+rVV10 is about 270 along a and 440 along c, against a measured 90 and 167 at room temperature, and 115 and 251 at 4 K (Samara and Peercy). So it probably turns polar too readily with strain or dopants. In PBEsol even the stress-free crystal distorts, by its vibration at (½, ½, ¼), which the real one doesn't.", "A ferroelectric cell's permittivity is that of one frozen domain. So a dopant or strain that makes it more polar can lower it here, and yet raise it at room temperature, by bringing the Curie point nearer. No such permittivity has a check against measurements.", "A finer k-mesh moved a soft mode's force constant by up to 0.1 eV/Å² in rutile, anatase and SrTiO₃, which is about 3% of a permittivity of 100, and 30% of one of 1,000. Equivalent axes can differ by as much. Four cases were repeated whole on finer meshes, which moved their gaps by under 1%.", "In the first 63 repeats in Quantum ESPRESSO, with other potentials, PBEsol's 1/ε differed by a median 3%. Soft crystals differed more: KTaO₃'s permittivity was about 330 here and 2,500 there, and BaO's 109 and 75.", "A doped cell is one arrangement, and not an average over them. So the arrangement, and the cell's shape, can decide the sign of a change, and of a trend with the share.", "The learned potential slightly favours polar forms. Of the first 135 cells that were searched again from another seed, two ended lower, by 1 and 4 meV per formula unit. "], "doubts": ["Some of these results are doubtful; see the notes after them."], "static_permittivity_normal_to_the_film": {"r²SCAN+rVV10": 59.3, "PBEsol": 67.0, "LDA": 59.1}, "static_permittivity_along_a_b_c": {"r²SCAN+rVV10": [31.1, 29.6, 67.0], "PBEsol": [31.2, 29.4, 75.9], "LDA": [33.6, 31.7, 66.2]}, "mean_static_permittivity": {"r²SCAN+rVV10": 42.6, "PBEsol": 45.5, "LDA": 43.8}, "principal_static_permittivities": {"r²SCAN+rVV10": [27.8, 32.3, 67.6], "PBEsol": [28.8, 31.0, 76.7], "LDA": [27.7, 37.2, 66.6]}, "optical_permittivity_along_a_b_c": {"PBEsol on the r²SCAN+rVV10 structure": [5.67, 5.56, 6.53], "PBEsol": [5.62, 5.51, 6.49], "LDA": [5.73, 5.62, 6.57]}, "normal to the film": {"static_permittivity's_numerical_range": {"r²SCAN+rVV10": [58.0, 60.6], "PBEsol": [65.3, 68.9], "LDA": [57.9, 60.4]}, "permittivity_between_fields_of_±1_MV_per_cm": {"r²SCAN+rVV10": 58.7, "PBEsol": 66.0, "LDA": 58.6}, "polarisation_gained_in_each_field_uC_per_cm2": {"r²SCAN+rVV10": [5.0, 5.21], "PBEsol": [5.53, 5.99], "LDA": [5.02, 5.18]}, "energy_stored_in_each_field_J_per_cm3": {"r²SCAN+rVV10": [2.45, 2.59], "PBEsol": [2.69, 2.99], "LDA": [2.48, 2.58]}}, "soft_mode_along_a_b_c_per_cm": {"r²SCAN+rVV10": [276, 276, 129], "PBEsol": [266, 266, 127], "LDA": [121, 272, 153]}, "its_share_of_the_ions'_permittivity": {"r²SCAN+rVV10": [0.16, 0.15, 0.18], "PBEsol": [0.17, 0.14, 0.27], "LDA": [0.1, 0.1, 0.54]}, "the_cell's_lowest_and_highest_optical_vibration_per_cm": {"PBEsol": [92, 855]}, "gap_eV": {"r²SCAN+rVV10": 2.58, "PBEsol": 2.19, "LDA": 2.16, "HSE06": 3.82, "dielectric-dependent hybrid": 3.79}, "dielectric-dependent_hybrid's_share_of_exact_exchange": 0.169, "space_group": {"r²SCAN+rVV10": "P1, whose arrangement is itself polar", "PBEsol": "P1, whose arrangement is itself polar", "LDA": "P1, whose arrangement is itself polar"}, "a_b_c_A": {"r²SCAN+rVV10": [4.567, 4.467, 2.96], "PBEsol": [4.574, 4.467, 2.957], "LDA": [4.536, 4.431, 2.934]}, "angles_deg": {"r²SCAN+rVV10": [89.6, 89.5, 88.4], "PBEsol": [89.7, 89.3, 88.2], "LDA": [89.7, 89.4, 88.4]}, "volume_per_formula_unit_A3": {"r²SCAN+rVV10": 30.18, "PBEsol": 30.19, "LDA": 29.48}, "mean_polar_shift_of_Ti_along_a_b_c_A": {"r²SCAN+rVV10": [-0.036, -0.033, 0.043], "PBEsol": [-0.039, -0.037, 0.046], "LDA": [-0.031, -0.028, 0.041]}, "polarisation_of_the_ions'_shifts_by_formal_charges_uC_per_cm2": {"r²SCAN+rVV10": 11.8, "PBEsol": 12.7, "LDA": 10.8}, "as_a_film": {"normal_along_a_b_c": [0.54, -0.01, 0.84], "electrode's_a_c_A": {"r²SCAN+rVV10": [4.466, 3.106], "PBEsol": [4.466, 3.094], "LDA": [4.43, 3.077]}, "strain_of_a_c_that_sets_the_plane_percent": {"r²SCAN+rVV10": [-1.49, 5.16], "PBEsol": [-1.8, 4.96], "LDA": [-1.63, 5.13]}, "mean_stress_in_the_plane_GPa": {"r²SCAN+rVV10": -1.3, "PBEsol": -2.1, "LDA": -1.7}, "energy_over_the_stress-free_cell_meV_per_formula_unit": {"r²SCAN+rVV10": 2.9, "PBEsol": 4.8, "LDA": 3.5}}, "what_explains_them_in_r²SCAN+rVV10": {"by_element": {"Al": {"mean_bond_A": 1.871, "shortest_bond_A": 1.781, "coordination": 5.4, "largest_shift_A": 0.28, "mean_PBEsol_born_charge_along_a_b_c_e": [3.48, 3.41, 3.5]}, "Ti": {"mean_bond_A": 1.926, "shortest_bond_A": 1.751, "coordination": 5.4, "largest_shift_A": 0.43, "mean_PBEsol_born_charge_along_a_b_c_e": [5.31, 5.17, 6.39]}, "O": {"largest_shift_A": 0.28, "mean_PBEsol_born_charge_along_a_b_c_e": [-2.59, -2.52, -3.02]}}, "framework's_bonds": {"ideal": 45, "lost": 0, "new": 0}, "cations_on_the_sites_beside_each_anion_vacancy": ["Al Ti Ti"], "valence_edge": {"over_the_mean_potential_at_the_oxygen_cores_eV": 122.68, "elements'_shares": {"O": 0.98}}, "conduction_edge": {"over_the_mean_potential_at_the_oxygen_cores_eV": 125.26, "elements'_shares": {"Ti": 0.89, "O": 0.09}}}, "changes": {"from": "rutile TiO₂ with 2 Al for Ti and 1 O vacancy in 8 formula units, in the lowest arrangement found, as a (101) film at 0% biaxial strain", "1000 over the static permittivity normal to the film": {"r²SCAN+rVV10": -0.1, "PBEsol": 0.0, "LDA": -0.2, "methods_agree_on_the_sign": "too close to tell"}, "1000 over the mean static permittivity": {"r²SCAN+rVV10": -0.3, "PBEsol": -0.1, "LDA": -0.3, "methods_agree_on_the_sign": "too close to tell"}, "the permittivity between fields of ±1 MV/cm normal to the film": {"r²SCAN+rVV10": 0.6, "PBEsol": 0.2, "LDA": 0.6, "methods_agree_on_the_sign": "too close to tell"}, "the gap, in eV": {"r²SCAN+rVV10": 0.01, "PBEsol": 0.02, "LDA": 0.02, "HSE06": 0.02, "dielectric-dependent hybrid": 0.01, "methods_agree_on_the_sign": "too close to tell"}}, "r²SCAN+rVV10_structure": {"cell_A": [[4.632, 4.529, -0.115], [4.498, -4.403, -0.148], [-4.786, -0.079, -5.785]], "fractional_positions": {"Al": "0.3687 0.8678 0.7350; 0.8750 0.3956 0.7911", "Ti": "0.1059 0.6330 0.2630; 0.3226 0.2540 0.5059; 0.5833 0.1008 0.2031; 0.9823 0.9973 0.9945; 0.7387 0.7500 0.5041; 0.4709 0.4947 0.9907", "O": "0.3712 0.1729 0.7380; 0.3664 0.5661 0.7390; 0.0558 0.7570 0.5055; 0.4503 0.7483 0.5048; 0.1314 0.3209 0.2602; 0.1355 0.9403 0.2612; 0.1915 0.4957 0.9989; 0.8772 0.0812 0.7557; 0.8856 0.6725 0.7552; 0.6065 0.2591 0.5114; 0.6336 0.4241 0.2529; 0.2926 0.9932 0.9788; 0.6847 0.9890 0.9860; 0.6241 0.8267 0.2526; 0.8012 0.5098 0.0121"}}, "notes_on_the_results": {"doubts": ["Since the film keeps the shear of its dopants' order, lengths in its plane differ by up to 1.2% in r²SCAN+rVV10 from those of an unsheared film on that electrode, whose permittivity could differ by tens of percent."]}, "run_times": ["a search with the learned potential PET-MAD, 3 runs (12 to 23 atoms): 31 to 105 s each on 16 vCPUs (AMD EPYC, Intel Xeon).", "a search with the learned potential PET-MAD (23 atoms): 110 s on 32 vCPUs (Intel Xeon).", "PBEsol relaxation in VASP, 11 runs (12 to 23 atoms): 138 to 295 s each on 16 vCPUs (AMD EPYC, Intel Xeon).", "PBEsol forces on displaced atoms in VASP, 16 runs (23 atoms): 626 to 1,400 s each on 16 vCPUs (AMD EPYC, Intel Xeon).", "r²SCAN+rVV10 relaxation in VASP, 3 runs (12 to 23 atoms): 853 to 988 s each on 16 vCPUs (AMD EPYC).", "PBEsol permittivity and Born charges by perturbation theory in VASP, 3 runs (23 atoms): 782 to 1,410 s each on 16 vCPUs (AMD EPYC).", "r²SCAN+rVV10 forces on displaced atoms in VASP, 11 runs (23 atoms): 439 to 821 s each on 16 vCPUs (AMD EPYC, Intel Xeon).", "r²SCAN+rVV10 relaxation under constant forces in VASP, 2 runs (23 atoms): 743 to 1,496 s each on 16 vCPUs (AMD EPYC).", "r²SCAN+rVV10 levels on a fine mesh in VASP (23 atoms): 559 s on 16 vCPUs (AMD EPYC).", "PBEsol relaxation under constant forces in VASP, 2 runs (23 atoms): 240 to 257 s each on 16 vCPUs (AMD EPYC).", "PBEsol levels on a fine mesh in VASP, 3 runs (23 atoms): 166 to 267 s each on 16 vCPUs (AMD EPYC).", "LDA relaxation in VASP, 3 runs (12 to 23 atoms): 211 to 507 s each on 16 vCPUs (AMD EPYC, Intel Xeon).", "LDA forces on displaced atoms in VASP, 5 runs (23 atoms): 158 to 824 s each on 16 vCPUs (AMD EPYC, Intel Xeon).", "LDA permittivity and Born charges by perturbation theory in VASP (23 atoms): 598 s on 16 vCPUs (AMD EPYC).", "LDA relaxation under constant forces in VASP, 2 runs (23 atoms): 181 to 220 s each on 16 vCPUs (AMD EPYC).", "LDA levels on a fine mesh in VASP (23 atoms): 181 s on 16 vCPUs (Intel Xeon).", "HSE06 single point in VASP, 2 runs (23 atoms): 455 to 638 s each on 32 vCPUs (AMD EPYC).", "dielectric-dependent hybrid single point in VASP (23 atoms): 492 s on 32 vCPUs (AMD EPYC)."]}